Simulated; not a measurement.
{"formula": "WPd5Au4", "space_group": "P4/mmm", "property": "Bader charges", "method": {"name": "r²SCAN, with Bader's analysis of the density", "program": "our DFT code", "known_error": "In our tests on over 100 crystals, our DFT code's and VASP's mean charges of an element differed by 0.01 e in the median, and by about 0.3 e at most, in perchlorates, where our DFT code's match a calculation with all the electrons."}, "notes": ["Sites are numbered by element in the order of the structure's list, and are given only where an element's atoms differ by 0.05 e or more.", "A Bader charge is not an oxidation state: in a salt it's usually smaller, and in an alloy it also counts how the atoms share the space.", "Our own script averages the atoms' charges, and gives any maximum of the density on a bond between two like atoms of a non-metal or metalloid to those atoms.", "Electrons between the atoms, as in an electride, count as an atom's unless the density has a maximum there.", "The values leave out spin–orbit coupling."], "values": {"mean_charges_e": {"W": 0.82, "Pd": -0.09, "Au": -0.1}, "charges_of_unlike_sites_e": {"Pd1": 0.07, "Pd2": -0.32, "Pd3": 0.07, "Au1": -0.12, "Au2": -0.07}, "mean_basin_volumes_Å3": {"W": 14.2, "Pd": 15.2, "Au": 17.3}}, "structure": {"cell": {"a": 2.813, "c": 20.133}, "sites": [["W", "1a", 0, 0, 0], ["Pd", "1d", 0.5, 0.5, 0.5], ["Pd", "2h", 0.5, 0.5, 0.0928], ["Pd", "2h", 0.5, 0.5, 0.2982], ["Au", "2g", 0, 0, 0.1979], ["Au", "2g", 0, 0, 0.3993]], "relaxed_in": "r²SCAN", "starting_structure": "a calculated one from the Alexandria database"}, "ground_state": {"method": "r²SCAN", "program": "our DFT code", "energy_above_hull_meV_per_atom": 22, "magnetic_order": "none"}, "run_times": {"this_property": ["Our DFT code, r²SCAN single point with Bader charges (10 atoms, 676 k-points): 30 s on 4 vCPUs (AMD EPYC)."]}}